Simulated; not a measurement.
{"formula": "Rb2PtO2", "space_group": "I4/mmm", "property": "magnetocrystalline anisotropy and orbital moments", "method": {"name": "r²SCAN with spin–orbit coupling, in the projected form, by second variation, and then self-consistently", "program": "dft", "known_error": "Our tests hardly cover such a crystal, and so don't give its error. r²SCAN has no unique form for spins that can tilt. On 60 random magnets with small cells, in the DFT code but with older PAW data and coarser k-meshes, the spin–orbit part in its multicollinear form, which we trust less, differed from the projected form's by a median of 21%, and had the other sign for 6."}, "notes": ["In the calculated order, spins are opposed in all of the Pt–Pt pairs at 4.24 Å and in none at 5.99 Å. The real crystal's pattern can be another.", "With 4d and 5d ions we have set three insulators against measurements, whose sizes are uncertain by a factor of two or three. For SrRu₂O₆ and NaOsO₃ r²SCAN gave the measured easy axis, but a smaller size, by up to about five times, or fifteen with canting left out. For (NH₄)₂ReF₆, with rubidium standing in for its ammonium, it gave about twice the size that a powder's susceptibility suggests, and the other sign.", "The anisotropy is for 0 K, and includes the dipolar energy. We haven't tested the orbital moments against measurements.", "The remaining notes are on the crystal's structure and ground state.", "With spin–orbit coupling a gap in r²SCAN is usually too narrow, so it needn't be nearer the real one than the gap without.", "The magnetic orders were compared without spin–orbit coupling, which is strong on Pt, and can change which is lowest.", "r²SCAN can choose the wrong magnetic order, or give one to a crystal that really has none."], "caution": "Some of these results are doubtful; see the notes after them.", "structure": {"cell": {"a": 4.237, "c": 13.377}, "sites": [["Rb", "4e", 0, 0, 0.3517], ["Pt", "2a", 0, 0, 0], ["O", "4e", 0, 0, 0.1379]], "relaxed_in": "r²SCAN", "starting_structure": "a guess, made by putting other elements into another crystal's structure, and relaxing or resizing it with learned potentials"}, "values": {"anisotropy_constant_MJ_per_m3": -58.4, "anisotropy_energy_meV_per_magnetic_atom": -44, "easy_plane_at_right_angles_to": "c", "direction_is_clear_of_the_known_error": null, "orbital_moments_μB": {"spins along c": {"Pt": 0.083, "O": -0.027}, "spins along [1 −1 0]": {"Pt": 0.254, "O": 0.017}}}, "ground_state": {"method": "r²SCAN", "program": "dft", "energy_above_hull_meV_per_atom": 0, "magnetic_order": "antiferromagnetic"}, "notes_on_the_results": {"notes": ["Its anisotropy is larger than any that has been measured without f electrons, so it is probably much too high.", "These values may be far off, even in sign, since it is an insulator whose Pt has 4 of one spin's d orbitals, and 2 of the other's, over 80% full.", "Spin–orbit coupling is added to the collinear state by second variation, and then self-consistently. In r²SCAN the spin moments within atomic spheres are Pt ±0.71, O ±0.44 μB. The magnetic atoms are taken to be those of Pt. Without spin–orbit coupling, and on a rough k-mesh, the gap is about 1.5 eV. With the coupling, the narrowest in the self-consistent runs is 1.16 eV.", "The spins come out lying in the plane at right angles to c. Along c they cost 43.73 meV per magnetic atom more, so K = −58.36 MJ/m³. The order has less symmetry than the crystal, and this is for the domain whose spins are reversed by the shortest step along [1 −1 1] and kept by that along [111].", "In meV per magnetic atom, the energy along [1 −1 0] less that along c is made of −43.49 from spin–orbit coupling in second variation, −0.27 from making it self-consistent and +0.03 from the dipolar fields between the atoms (without a sample's shape). Half the change in each element's spin–orbit energy is Rb +0.17, Pt −43.27, O −1.17. That splits what two elements cause together equally between them, and would add up to the first part if second order were exact.", "Orbital moments are means over a site's atoms, projected on orthogonalised (Löwdin) atomic orbitals, in second variation, and positive where parallel to the atom's spin.", "The dipolar part is summed over the spin density of the run without spin–orbit coupling. It leaves out each atom's field on itself, taking an atom to be all the points that lie nearest to it. With touching spheres as the atoms, it would be +0.02 meV per magnetic atom, in place of +0.03.", "In its projected form, r²SCAN sees the spin density only along the direction that is being tested, so a tilt of the spins away from that direction has no exchange field.", "The finest k-mesh has 288 points, with a smearing of 0.05 eV. The directions are compared by their free energies at that smearing. The PAW data and the cutoff, of 627 eV, are the defaults of the DFT code.", "The remaining notes are on the crystal's structure and ground state.", "Learned potentials relaxed some other structures of this formula and put them higher, and DFT didn't calculate them, so one may still be lower.", "Without a U, the gap in r²SCAN of a compound with moments on an open d shell can be several times too narrow."]}, "run_times": {"this_property": ["r²SCAN single point (10 atoms, 36 k-points, spin-polarised): 8 s on 8 vCPUs (Intel Xeon).", "NumPy and SciPy, dipolar sum over the spin density: 5 s on 8 vCPUs (Intel Xeon).", "r²SCAN single point with force-theorem magnetic anisotropy, continued from the converged state, 2 runs (10 atoms, 36 k-points, spin-polarised): 20 s and 55 s (288-point k-mesh for the non-self-consistent bands) on 8 vCPUs (Intel Xeon).", "r²SCAN+SOC single point, 3 runs (10 atoms, 288 k-points, non-collinear): 71 to 75 s each on 8 vCPUs (Intel Xeon), summing to 3.7 min.", "Together these used 41 vCPU-minutes."]}}